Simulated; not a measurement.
{"formula": "TiAu2Zn", "space_group": "Fm-3m", "property": "relaxed structure and formation energy", "method": {"name": "r²SCAN", "program": "our DFT code", "known_error": "On alloys and other crystals with few anions or none in our tests, it missed measured formation enthalpies by 0.05 eV per atom and volumes by 1.5% on average. Its competing phases and elements may have used any of our builds. Put on one zero, their energies agreed within 0.13 meV per atom in nine of ten, but about one magnetic run in fifty ended in another state."}, "notes": ["A learned potential took the relaxation's first steps, and DFT finished it. No distortion of lower symmetry was looked for, except any that an order of spins or orbitals brings, so the crystal may be unstable against one.", "The values with spin–orbit coupling rest on a further run, with no atom moved. All the others leave it out. In our tests on six compounds, our DFT code and VASP differed by 0.01 eV per atom on average in the coupling's effect on the formation energy.", "The hull is built from a list of measured and predicted phases of these elements, in the same method. Most of those were relaxed by a learned potential and then loosely by DFT, which in a few left the potential's cell as it was.", "In our tests the cohesive energies of 22 transition metals missed by 0.4 eV per atom on average, and a compound carries its elements' errors in proportion.", "The states at the Fermi level are averaged over about 0.1 eV.", "The formation energy is relative to ω-Ti (lower in r²SCAN than its usual form), fcc Au and hcp Zn.", "Our list of phases has no other structure of this formula, so none was compared.", "The relaxed crystal is itself among the listed phases, one from the Materials Project."], "structure": {"cell": {"a": 6.376}, "sites": [["Ti", "4a", 0, 0, 0], ["Au", "8c", 0.25, 0.25, 0.25], ["Zn", "4b", 0.5, 0.5, 0.5]], "relaxed_in": "r²SCAN", "before_relaxation": {"source": "a calculated one from the Materials Project", "space_group": "Fm-3m", "cell": {"a": 6.38}, "sites": [["Ti", "4a", 0, 0, 0], ["Au", "8c", 0.25, 0.25, 0.25], ["Zn", "4b", 0.5, 0.5, 0.5]]}}, "values": {"formation_energy_eV_per_atom": -0.378, "energy_above_hull_meV_per_atom": 18, "cohesive_energy_eV_per_atom": 3.63, "band_gap_eV": 0.0, "states_at_fermi_level_per_eV_per_atom": 0.51, "unenhanced_sommerfeld_coefficient_mJ_per_K2_per_mol_of_atoms": 1.2, "density_g_per_cm3": 12.99, "volume_Å3_per_atom": 16.2, "magnetic_order": "none", "formation_energy_with_spin_orbit_eV_per_atom": -0.404, "band_gap_with_spin_orbit_eV": 0.0, "states_at_fermi_level_with_spin_orbit_per_eV_per_atom": 0.54, "dimensions_of_bonding": 3, "is_polar": false, "nearest_neighbours_Å": {"Au–Zn": 2.76, "Ti–Au": 2.76}, "neighbours": {"Ti": "8 Au at 2.76 Å and 6 Zn at 3.19 Å", "Au": "4 Zn at 2.76 Å, 4 Ti at 2.76 Å and 6 Au at 3.19 Å", "Zn": "8 Au at 2.76 Å and 6 Ti at 3.19 Å"}, "lowest_mixture_of_other_formulas": [{"formula": "TiAu2", "space_group": "Cmcm", "share_of_atoms": 0.562, "formation_energy_eV_per_atom": -0.489, "structure_is_from": "our own calculations"}, {"formula": "AuZn3", "space_group": "Pm-3n", "share_of_atoms": 0.25, "formation_energy_eV_per_atom": -0.18, "structure_is_from": "the Materials Project"}, {"formula": "TiAuZn", "space_group": "P6_3/mmc", "share_of_atoms": 0.188, "formation_energy_eV_per_atom": -0.401, "structure_is_by_analogy": true}], "energy_above_that_mixture_meV_per_atom": 18}, "notes_on_the_results": {"notes": ["No lower state came from starting with parallel or opposed spins."]}, "run_times": {"relaxation_and_ground_state": ["The learned potential PET-MAD, first guess at the structure, which DFT may not use (4 atoms): 9 s on 4 vCPUs (AMD EPYC).", "Our DFT code, r²SCAN single point, 7 runs: from 5 s (4 atoms, 5×5×5 k-mesh, spin-polarised) to 13 s (8 atoms, 256 k-points, spin-polarised, light settings) on 4 vCPUs (AMD EPYC), summing to 55 s.", "Our DFT code, r²SCAN relaxation, 2 runs (4 atoms): 7 s (8×8×8 k-mesh, 5 steps) and 11 s (15×15×15 k-mesh, 2 steps) on 4 vCPUs (AMD EPYC).", "Our DFT code, r²SCAN single point with band energies (4 atoms, 9×9×9 k-mesh, bands at 132 k-points): 6 s on 4 vCPUs (AMD EPYC).", "Our DFT code, r²SCAN single point with density of states (4 atoms, 13×13×13 k-mesh): 8 s on 4 vCPUs (AMD EPYC).", "Our DFT code, r²SCAN+SOC single point with density of states (4 atoms, 13×13×13 k-mesh): 8 s on 16 vCPUs (AMD EPYC).", "Together these used 8.5 vCPU-minutes."]}}